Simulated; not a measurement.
{"formula": "InBr", "space_group": "Cmcm", "property": "relaxed structure and ground state", "method": {"name": "rev-vdW-DF2", "program": "VASP 6.6.1", "in_general": "The crystal is relaxed with density functional theory in VASP, a plane-wave PAW code, using rev-vdW-DF2, a nonlocal van der Waals functional, with spin. DFT starts from a learned potential's guess (PET-MAD or PET-OMat) where that lies near the starting structure, and from the starting structure too where the guess goes far. A few collinear magnetic orders are tried wherever a moment survives, and the relaxation keeps the starting symmetry unless such an order lowers it. All this is at 0 K, for perfectly ordered crystals, without zero-point energy, spin–orbit coupling or a Hubbard U. VASP gives the energies, forces and stresses, and our own optimiser moves the atoms and the cell, with the stress corrected for the finite cutoff."}, "structure": {"cell": {"a": 4.508, "b": 12.339, "c": 4.624}, "sites": [["In", "4c", 0, 0.1068, 0.25], ["Br", "4c", 0, 0.3524, 0.25]], "relaxed_in": "rev-vdW-DF2", "starting_structure": "a measured one from the Crystallography Open Database", "before_relaxation": {"space_group": "Cmcm", "cell": {"a": 4.46, "b": 12.39, "c": 4.73}, "sites": [["In", "4c", 0, 0.114, 0.25], ["Br", "4c", 0, 0.34, 0.25]]}}, "values": {"volume_Å3_per_atom": 32.16, "density_g_per_cm3": 5.03, "formation_energy_eV_per_atom": -0.708, "band_gap_eV": 1.09, "least_direct_gap_eV": 1.26, "magnetic_order": "none"}, "measured": ["Measured at an unlisted temperature: a = 4.460 Å, b = 12.390 Å and c = 4.730 Å (Wyckoff, Crystal Structures, volume 1, 1963; COD 9008982). The relaxed volume is 1.6% smaller. In the measured cell, the relaxed fractional coordinates put every atom within 0.16 Å of its measured place."], "notes_on_the_results": {"notes": ["Relaxed InBr: space group Cmcm, 4 atoms in the primitive cell, 32.16 Å³ per atom, 5.03 g/cm³", "Neighbours: In has 5 Br (1 at 3.03 and 4 at 3.27 Å) and 2 In at 3.51 Å [2 more Br at 3.86 Å]. Br has 5 In (1 at 3.03 and 4 at 3.27 Å).", "The strongest bonds, judged by their lengths, form layers, and the shortest contact between those is In–In at 3.51 Å.", "Formation energy: −0.708 eV per atom, from tetragonal In (space group I4/mmm) and solid Br₂ (space group Cmce).", "Magnetism: no moments survive from a start with parallel spins.", "Band gap (rev-vdW-DF2): 1.09 eV, indirect, from a point near k = (0.54, 0, 0) to a point near k = (0, 1, 0.35). The least direct gap is 1.26 eV, at a point near k = (0, 1, 0.34). Here k is in the reciprocal axes of the conventional cell."]}, "run_times": {"this_calculation": ["VASP, rev-vdW-DF2 single point (4 atoms, 36 k-points, spin-polarised, light settings): 25 s on 16 vCPUs (AMD EPYC).", "The learned potential PET-OMat, finite-difference Hessian to precondition DFT's relaxation, 2 runs (4 atoms): 7 to 8 s each on 4 vCPUs (Intel Xeon).", "VASP, rev-vdW-DF2 relaxation, 2 runs (4 atoms, 4 steps): 65 s (36 k-points) and 2.0 min (160 k-points) on 16 vCPUs (AMD EPYC).", "VASP, rev-vdW-DF2 single point with band energies (4 atoms, 72 k-points, bands at 153 k-points): 72 s on 16 vCPUs (AMD EPYC).", "Together these used 76 vCPU-minutes."]}}